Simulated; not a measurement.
{"formula": "AgHg2InTe4", "space_group": "I-42m", "property": "Seebeck coefficient against doping and temperature", "of": {"carriers": "electrons"}, "method": {"name": "Boltzmann equation at a constant relaxation time, on HSE06's bands with spin–orbit coupling, as our own script fitted them to its levels and r²SCAN's", "program": "The DFT code and BoltzTraP2 26.3.1", "known_error": "In our tests on five undoped semimetals at 300 K, it had the wrong sign in two, and missed the measured coefficients by 8 to 79 μV/K, while it gave another, Fe₂VAl, a false gap of about 1 eV. In later tests with the DFT code on ScAs and WSi₂, whose bands overlap by over 1 eV, it had the right signs, and missed their small coefficients by up to 7 μV/K. In our tests on 16 doped crystals with gaps under 1 eV in r²SCAN, it missed 66 measured coefficients by 20 μV/K in the median, and nine in ten by under 70."}, "notes": ["BoltzTraP2 interpolated the bands from 128 k-points that symmetry leaves distinct, and misses further points near the edges by about 1 meV.", "The undoped values hang on the gap, and the coefficient above all on the assumption that electrons and holes have the same relaxation time. At 300 K they hold only for a perfect crystal, since a real one's defects can outnumber so few carriers.", "Each mass is that of one parabolic band with as many electrons and the same conductivity or Seebeck coefficient. Those are of the electrons alone, and count the undoped crystal's own among them.", "The values without an axis are for grains of all orientations side by side.", "While one sign of carrier conducts, the coefficient depends on how the relaxation time changes with energy, and not on its length. The second set of values has scattering in proportion to the density of states, which in doped crystals missed measurements by more, nearly always falling short, and sometimes had the wrong sign.", "Doping only moves the Fermi level in the static crystal's bands, which is crude at 10²¹ per cm³. Phonon drag and polarons are left out, and whether the crystal can be so doped or so heated isn't calculated.", "The remaining notes are on the crystal's structure and ground state.", "r²SCAN+rVV10 puts Cu's and Ag's filled d levels too high, so such a compound's gap is typically 0.6 to 1.1 eV too narrow, and can close."], "caution": "Some of these results are doubtful; see the notes after them.", "values": {"net_doping_per_cm3": [1e+18, 1e+19, 1e+20, 1e+21], "seebeck_coefficient_microvolt_per_K": {"300 K": [-104, -38, null, null], "600 K": [-172, -77, null, null], "900 K": [-139, -113, null, null]}, "seebeck_coefficient_with_scattering_by_density_of_states_microvolt_per_K": {"300 K": [-43, -2, null, null], "600 K": [-98, -9, null, null], "900 K": [-102, -26, null, null]}, "seebeck_coefficient_by_axis_microvolt_per_K": {"a": {"300 K": [-104, -38, null, null], "600 K": [-172, -77, null, null], "900 K": [-140, -113, null, null]}, "c": {"300 K": [-103, -38, null, null], "600 K": [-171, -76, null, null], "900 K": [-138, -112, null, null]}}, "conductivity_over_relaxation_time_1e18_per_ohm_m_s": {"300 K": [0.57, 3.2, null, null], "600 K": [0.53, 3.0, null, null], "900 K": [0.88, 2.9, null, null]}, "conductivity_over_relaxation_time_by_axis_1e18_per_ohm_m_s": {"a": {"300 K": [0.57, 3.2, null, null], "600 K": [0.52, 3.1, null, null], "900 K": [0.88, 2.9, null, null]}, "c": {"300 K": [0.57, 3.2, null, null], "600 K": [0.53, 3.0, null, null], "900 K": [0.88, 2.8, null, null]}}, "undoped_seebeck_coefficient_microvolt_per_K": {"300 K": -338, "600 K": -170, "900 K": -119}, "undoped_seebeck_coefficient_with_scattering_by_density_of_states_microvolt_per_K": {"300 K": -368, "600 K": -173, "900 K": -118}, "undoped_seebeck_coefficient_by_axis_microvolt_per_K": {"a": {"300 K": -338, "600 K": -170, "900 K": -120}, "c": {"300 K": -336, "600 K": -169, "900 K": -118}}, "undoped_conductivity_over_relaxation_time_1e18_per_ohm_m_s": {"300 K": 0.0084, "600 K": 0.21, "900 K": 0.73}, "undoped_conductivity_over_relaxation_time_by_axis_1e18_per_ohm_m_s": {"a": {"300 K": 0.0083, "600 K": 0.21, "900 K": 0.73}, "c": {"300 K": 0.0085, "600 K": 0.21, "900 K": 0.73}}, "undoped_carriers_of_each_sign_per_cm3": {"300 K": 1e+16, "600 K": 3.7e+17, "900 K": 1.7e+18}, "fermi_level_above_the_conduction_band_bottom_eV": {"300 K": [0.09, 0.3, null, null], "600 K": [0.06, 0.28, null, null], "900 K": [0.07, 0.25, null, null]}, "conductivity_mass_in_electron_masses": {"300 K": [0.05, 0.088, null, null], "600 K": [0.059, 0.093, null, null], "900 K": [0.076, 0.1, null, null]}, "seebeck_mass_in_electron_masses": {"300 K": [0.037, 0.059, null, null], "600 K": [0.043, 0.062, null, null], "900 K": [0.053, 0.066, null, null]}, "highest_power_factor_over_relaxation_time_1e10_W_per_m_K2_s": {"300 K": 0.62, "600 K": 1.9, "900 K": 4.0}, "doping_at_that_power_factor_per_cm3": {"300 K": 6e+17, "600 K": 4e+18, "900 K": 4e+19}, "seebeck_coefficient_at_that_power_factor_microvolt_per_K": {"300 K": -126, "600 K": -108, "900 K": -72}, "with_a_coefficient_of_at_least_100_microvolt_per_K": {"highest_power_factor_over_relaxation_time_1e10_W_per_m_K2_s": {"900 K": 3.7}, "doping_at_that_power_factor_per_cm3": {"900 K": 1e+19}, "seebeck_coefficient_at_that_power_factor_microvolt_per_K": {"900 K": -101}}, "gap_of_these_bands_eV": 0.25}, "structure": {"cell": {"a": 6.5, "c": 12.903}, "sites": [["Ag", "2a", 0, 0, 0], ["Hg", "4d", 0, 0.5, 0.25], ["In", "2b", 0, 0, 0.5], ["Te", "8i", 0.2475, 0.2475, 0.1223]], "relaxed_in": "r²SCAN+rVV10", "starting_structure": "a calculated one, made by putting other elements into a structure from the Materials Project or the Crystallography Open Database and relaxing it with the learned potential PET-OMat"}, "ground_state": {"method": "r²SCAN+rVV10", "program": "dft", "energy_above_hull_meV_per_atom": 1, "magnetic_order": "none"}, "notes_on_the_results": {"notes": ["The bands are r²SCAN's, corrected by a fit to HSE06's own levels at 47 k-points. Near the edges the fit misses a point that is left out of it by about 10 meV, on average.", "The bands have a gap of 0.25 eV, against next to no gap or overlap in r²SCAN with spin–orbit coupling.", "Within 0.3 eV of their bottom, the conduction bands have minima at Γ (one valley).", "The undoped crystal's own electrons and holes change the coefficient by 10 μV/K or more up to 10¹⁸ per cm³ at 600 K and up to 10¹⁸ at 900 K, and the second set's often at heavier doping and lower temperature too. Those values hang on the gap, and on giving electrons and holes the same relaxation time.", "A null Seebeck coefficient at one doping is where the Fermi level would lie over 0.5 eV beyond the gap, which wasn't calculated.", "The highest power factor is sought among the dopings of 10¹⁷ to 10²¹ per cm³ that give the coefficient the carriers' own sign, and leave the Fermi level within 0.5 eV of the gap. At 900 K it is still rising at one of those limits. At 900 K its coefficient is under 100 μV/K in size, so the carriers' own conduction of heat would leave a poor thermoelectric."]}, "run_times": {"this_property": ["r²SCAN single point, 2 runs (8 atoms): 7 s (32 k-points) and 47 s (392 k-points) on 4 vCPUs.", "r²SCAN single point with band energies (8 atoms, 200 k-points, bands at 90 k-points): 15 s on 16 vCPUs (AMD EPYC).", "r²SCAN single point with band energies, 2 runs (8 atoms, 200 k-points, bands at 3 k-points): 22 s each on 4 vCPUs (AMD EPYC).", "r²SCAN+SOC single point with band energies, 6 runs (8 atoms, 200 k-points): from 20 s (bands at 8 k-points) to 59 s (bands at 70 k-points) on 16 vCPUs (AMD EPYC), summing to 3.5 min.", "Gaussian-process model of a hybrid's correction to the bands, 4 runs: 1 s each on 4 vCPUs (AMD EPYC), summing to 4 s.", "HSE06+SOC single point with band energies, 3 runs (8 atoms, 16 k-points, light settings): from 4.7 min to 8.7 min (both of those: bands at 12 k-points) on 16 vCPUs (AMD EPYC), summing to 20 min.", "BoltzTraP2, band interpolation and Boltzmann transport (8 atoms, 8 bands, 128 irreducible k-points): 5 s on 4 vCPUs (AMD EPYC).", "BoltzTraP2, band interpolation and search for valleys (8 atoms, 8 bands, 128 irreducible k-points): 6 s on 4 vCPUs (AMD EPYC).", "Together these used 6.5 vCPU-hours."]}}